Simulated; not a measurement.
{"what": "the Si 2p XPS line, atom by atom", "series": ["the Si 2p line in this stack, by the atom's bonds and depth, with typical atoms of the commonest and the most unlike bondings"], "stack": "amorphous SiO₂ on β-Ga₂O₃(-201)", "model": "The clean cell has 249 atoms and is 10.6 × 10.6 Å in the plane. It repeats 14 Å of β-Ga₂O₃ and 13 Å of amorphous SiO₂, with no vacuum. The periodic stack has 14 Å of β-Ga₂O₃(-201), at its own lattice, and 13 Å of amorphous SiO₂, with two abrupt interfaces and no hydrogen. The glass was melted and quenched between the crystal's faces, with springs to keep the crystal whole, on the learned potential NEP89, and then annealed on the learned potential PET-MAD, while a restraint kept the layers from polarising along the normal. This one was chosen from 8 that r²SCAN relaxed, by their energies, gaps, built-in fields and odd coordinations. r²SCAN aged it by keeping whichever of 210 local disturbances lowered it, and relaxed its atoms and its period. In r²SCAN its highest filled orbital is a tail state, mostly on one O atom. It is one model of many possible local structures. In HSE06 the clean stack has filled states on O up to 0.4 eV over the crystal's valence edge, which can take a hole from a defect.", "method": "XPS binding energies by ΔSCF in VASP 6.6.1, with plane waves to 420 eV and PAW potentials, in the screened hybrid HSE06, the meta-GGA r²SCAN and the GGA PBEsol, each self-consistent. A binding energy is the total energy with one core electron taken from one atom, less the ground state's, with the atoms held. The valence electrons relax about the hole. The hole is spherical and has no spin, and the other core electrons are frozen, so there are no multiplets, spin–orbit splittings, satellites or widths. The structures were relaxed beforehand in our DFT code's HSE06. The runs have the one k-point (¼, ¼, ¼). The electron leaves the cell, and the hole's periodic images are removed by this study's own solution of Komsa and Pasquarello's model, with the layers' calculated optical permittivities. That leaves a lone hole at its nearest interface, with the thick layer on each side going on for ever, and with any layer of under 8.5 Å between them as it is. No layer has free carriers. The PAW files are Ga_d, O and Si_GW. VASP's warning from BRMIX comes once, as a charged cell's run starts from neutral atoms' densities, and is harmless there. Where mixing didn't settle, a run went on by direct minimisation, and any error from FEXCP is that first try's.", "known_errors": "Against measurements, this study's HSE06 values (r²SCAN's at metals) were off on average by 0.32 eV (28.4%) in 55 shifts of atoms at interfaces or defects (with the right sign in 50 of the 51 of 0.3 eV or more), 0.33 eV (12.1%) in 16 shifts between layers (with the right sign in 16 of the 16 of 0.3 eV or more) and 0.42 eV (42% of a typical shift of 1 eV) in 38 lines counted from another element's or from a metal's Fermi level. Our marks are 25% with nine right signs in ten for each of the first two groups, and 0.5 eV for the third. By those, the first misses. Without GeO₂'s values, whose miss led us to change Ge's PAW file, the first group was 0.29 eV (26.6%) off, and the first misses. 49 more measured values have no calculated one. A measured peak's assignment to a bonding is itself often inferred, and some were measured on another shell, as Ga's and Ge's 3d. Of the shifts in the first two groups, Si's 36 were 0.20 eV (10.8%) off. As a test of the frozen core, HSE06's shifts between gas molecules were set against all-electron ΔSCF in PySCF: Si 2p was, on average over 5 shifts, 0.26 eV (12%) too large. In r²SCAN, a cell of twice the area moved six shifts in three clean stacks by up to 0.04 eV (4% of a shift of 1 eV), and a 4 × 4 mesh of k-points by up to 0.01. A shift between two layers includes this model's interface dipole. Its error can only be judged from the band offsets, which have the functional's own error too. In our DFT code's HSE06 its barrier for holes from β-Ga₂O₃ into amorphous SiO₂, as a mean over its interfaces, is 0.39 eV (39%) under the median of 3 laboratories' measurements, which span 0.8 eV.", "conventions": "A shift is positive where the binding energy is higher, and counts from a layer's mean line in the clean stack: Si 2p from that of the amorphous SiO₂. A mean line is that of the layer's regular inner atoms, with their mean initial state and the mean screening of up to three of them. A shift's initial-state part is that of the core's Kohn–Sham level in the ground state, and its final-state part is the rest, which comes from how the hole is screened. Each binding energy is calculated as a difference from the same line in a gas, and put on an absolute scale by the measured Si 2p at 107.3 eV in SiH₄ (as given in Ozaki, arXiv:1607.05544, 2016). A shift uses no measured value. The valence edge of β-Ga₂O₃ is its bulk's, at the layer's middle in the clean stack, in each functional's own bands, and a crystal's includes spin–orbit coupling. Its distance from this cell's last filled level is our DFT code's, with r²SCAN's for PBEsol. A measurement from the Fermi level is higher by that level's height over the edge. An IAO charge is an atom's charge in our DFT code's intrinsic atomic orbitals, in HSE06, without the hole. Atoms keep their numbers in the clean stack. A depth counts from the plane that divides two layers, which an interface's own atoms can lie on either side of. Interface 1 is β-Ga₂O₃(-201) under amorphous SiO₂. Interface 2 is β-Ga₂O₃(-201) over amorphous SiO₂.", "mean_lines": [{"line": "Si 2p", "layer": "amorphous SiO₂", "inner_atoms": 17, "of_which_a_hole_counts_in_the_mean": 3, "shift_eV": "the zero", "Si 2p binding energy from the valence edge of β-Ga₂O₃, eV": {"HSE06": 100.31, "r²SCAN": 101.1, "PBEsol": 101.11}, "standard_deviation_of_their_initial_state_shifts_in_PBEsol_eV": 0.14, "slope_of_the_layer's_initial_state_shifts_along_z_in_PBEsol_eV_per_nm": -0.15, "part of the line that is screening by the other layers, in the continuum model, eV": -0.08}], "atoms_with_a_hole": [{"atom": "Si170", "place": "6.1 Å into the amorphous SiO₂ from interface 1", "bonds_angstrom": {"O231": 1.603, "O240": 1.62, "O233": 1.626, "O221": 1.632}, "iao_charge": 1.83, "Si 2p shift, eV": {"HSE06": -0.05, "r²SCAN": -0.06, "PBEsol": -0.05}, "parts_of_PBEsol's_shift_eV": {"initial_state": -0.02, "final_state": -0.03}}, {"atom": "Si154", "place": "6.0 Å into the amorphous SiO₂ from interface 2", "bonds_angstrom": {"O231": 1.602, "O226": 1.611, "O212": 1.615, "O209": 1.629}, "iao_charge": 1.84, "Si 2p shift, eV": {"HSE06": -0.12, "r²SCAN": -0.12, "PBEsol": -0.1}, "parts_of_PBEsol's_shift_eV": {"initial_state": -0.13, "final_state": 0.03}}, {"atom": "Si157", "place": "5.1 Å into the amorphous SiO₂ from interface 2", "bonds_angstrom": {"O211": 1.614, "O194": 1.621, "O236": 1.625, "O241": 1.638}, "iao_charge": 1.85, "Si 2p shift, eV": {"HSE06": 0.05, "r²SCAN": 0.05, "PBEsol": 0.06}, "parts_of_PBEsol's_shift_eV": {"initial_state": 0.06, "final_state": 0.0}}, {"atom": "Si153", "place": "0.4 Å into the amorphous SiO₂ from interface 2", "bonds_angstrom": {"O243": 1.588, "O237": 1.59, "O238": 1.602, "O126": 1.662}, "iao_charge": 1.81, "Si 2p shift, eV": {"HSE06": -0.48, "r²SCAN": -0.48, "PBEsol": -0.48}, "parts_of_PBEsol's_shift_eV": {"initial_state": -0.16, "final_state": -0.32}}], "agreement_of_the_functionals_on_those_shifts": {"margin": 0.1, "all methods": {"on_each_atom's_sign": {"agree": 1, "disagree": 0, "too_close_to_tell": 3}, "on_each_pair's_order": {"agree": 4, "disagree": 0, "too_close_to_tell": 2}}, "r²SCAN against HSE06": {"on_each_atom's_sign": {"agree": 2, "disagree": 0, "too_close_to_tell": 2}, "on_each_pair's_order": {"agree": 4, "disagree": 0, "too_close_to_tell": 2}, "mean_difference": -0.0025, "mean_absolute_difference_as_percent_of_the_mean_size": 1.4, "mean_absolute_difference_in_changes_between_atoms_as_percent_of_their_mean_size": 1.8}, "PBEsol against HSE06": {"on_each_atom's_sign": {"agree": 1, "disagree": 0, "too_close_to_tell": 3}, "on_each_pair's_order": {"agree": 4, "disagree": 0, "too_close_to_tell": 2}, "mean_difference": 0.0075, "mean_absolute_difference_as_percent_of_the_mean_size": 4.3, "mean_absolute_difference_in_changes_between_atoms_as_percent_of_their_mean_size": 4.2}}, "PBEsol's initial-state shifts of all the Si atoms, with no hole": [{"layer": "amorphous SiO₂", "bonded_to": "four O", "atoms": 33, "mean_eV": -0.02, "range_eV": [-0.73, 0.48]}], "median minutes for one hole on 32 CPUs, with each functional starting from the last one's orbitals": {"PBEsol": 5.4, "r²SCAN": 6.2, "HSE06": 46.5}, "run_times": ["single points of the ground state in VASP, in PBEsol, then r²SCAN, then HSE06 (249 atoms): 2,989 s on 32 vCPUs (AMD EPYC).", "single points with a core hole in VASP, in PBEsol, then r²SCAN, then HSE06, 4 runs (249 atoms): 2,644 to 4,398 s each on 32 vCPUs (AMD EPYC)."]}